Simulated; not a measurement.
{"formula": "Cu12Sb4S13", "space_group": "I-43m", "property": "the elastic constants, and the bulk, shear and Young's moduli, in a hybrid", "method": {"name": "small strains in a hybrid, starting from the crystal as relaxed in HSEsol", "program": "dft", "run_in": "HSEsol", "in_general": "The crystal is strained slightly along each independent direction, in the hybrid that relaxed it and its own magnetic order. Each cell's atoms are relaxed on a coarse k-mesh, and r²SCAN's change of stress on a fine one corrects for that, except in a magnetic or correlated insulator, or where a strain nearly closes r²SCAN's gap. The moduli are Hill's means at 0 K. The DFT code relaxes the crystal and each strained cell's atoms, and gives the stresses. Our own scripts combine them and fit the constants."}, "values": {"bulk_modulus_in_GPa": null, "shear_modulus_in_GPa": null, "Young's_modulus_in_GPa": null}, "structure": {"cell": {"a": 10.249}, "sites": [["Cu", "12d", 0.25, 0.5, 0], ["Cu", "12e", 0.2205, 0, 0], ["Sb", "8c", 0.23, 0.23, 0.23], ["S", "2a", 0, 0, 0], ["S", "24g", 0.1167, 0.1167, 0.6358]], "relaxed_in": "HSEsol", "starting_structure": "a measured one from the Crystallography Open Database"}, "notes_on_the_results": {"notes": ["There are no elastic constants in HSEsol. The strained cells are first relaxed in r²SCAN, from the hybrid's structure. There a strain of about 2% moves atoms by up to 0.46 Å, too far for the stresses to be taken as linear in it. So in that functional, and at that lattice, the crystal is very soft along that motion, or unstable."]}, "run_times": {"this_calculation": ["r²SCAN relaxation in a fixed cell for the elastic constants, 3 runs (29 atoms, 7×7×7 k-mesh, spin-polarised): from 5.7 min (6 steps) to 46 min (10 steps) on 16 vCPUs, summing to 80 min."]}}